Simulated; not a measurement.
{"material": "GaN with Zn on 12.5% of the cation sites and compensating vacancies on 4.17% of the N sites, stress-free", "series": ["Wurtzites with 6 Zn on cation sites and 2 anion vacancies, in a cell of 48 formula units, stress-free: the host changes", "GaN with 6 X on cation sites and 2 anion vacancies, in a cell of 48 formula units, stress-free: the element X changes", "GaN with 3n Zn on cation sites and n anion vacancies, in a cell of 48 formula units, stress-free: the number n changes"], "method": "Plane-wave PAW DFT in our DFT code, with static nuclei, in a neutral periodic cell of 48 formula units, Ga42Zn6N46. Structures were searched with the learned potential PET-MAD, which also proposed the steps, and relaxed on r²SCAN+rVV10's forces at the k-point (¼, ¼, ¼). Values in r²SCAN, PBEsol and LDA are each relaxed again in that functional, on its own lattice, and HSE06's are single points on the r²SCAN+rVV10 structures. Energies, gaps and charges are taken on four k-points that include Γ, after a search for lower electronic states, which also tries spin in the main method, and in the others if the gap is narrow. A gap is between the last filled and the first empty level there, a defect's included. The smooth cutoff is centred at 570 eV, or 510 eV in HSE06. The cell's size and c/a are free, and it keeps its hexagonal shape. The cations are in one fixed quasi-random arrangement. Coordinations are Hoppe's effective ones, with their weighted bond lengths. The dopants' and vacancies' sites aren't searched again in the reversed state, so it can differ in energy. Uniform reversal is a climbing elastic band on which the columns of atoms along c are held in step. The atoms are otherwise free. A barrier is its top over the starting state. That top wasn't tested for a second unstable direction, so a lower way may lie beside it. The polarisation is half the charge that a reversal moves along c, by Berry phases. Those phases, and the images' and the reversed state's energies, are at (¼, ¼, ¼). The steepest slope is the field along c at which the band's own path would run downhill throughout. Nothing is relaxed in a field, so it only estimates the intrinsic coercive field. Real films switch by nuclei and moving walls, at lower fields. The free path holds no atoms, and its barrier depends on the cell's size. It was searched with PET-MAD, on which its way between the saddles rests. The other methods have only the saddle that is highest in the main one.", "known_errors": ["The checks against measurements give mean differences, for r²SCAN+rVV10 unless another method is named. Our marks were set beforehand. A value's is in brackets, and changes between compositions or stresses have to be within 50% of their size, with 80% going the right way.", "The polarisation, against the remanent one of AlScN, AlBN, AlYN, AlGdN, GaScN and ZnMgO films: 7% off on 15 values (mark 10%); the changes are 37% off; 6 of 6 go the right way. This met our marks.", "The steepest slope of a uniform reversal's energy against its polarisation, in stress-free cells, against alloy films' coercive fields: 4.0 times as large on 9 values (mark 50%). This missed our marks. In clamped AlScN it's 6 times. Films switch by nuclei and moving walls.", "That slope's relative changes, against those of coercive fields: the changes are 39% off; 12 of 14 go the right way. This met our marks.", "Barriers have no measured values. Other dopants weren't checked, nor the effects of vacancies.", "VASP's r²SCAN+rVV10 differs by 1% on 6 barriers (of 228 meV per formula unit on average).", "In undoped crystals, on 24 barriers (of 409 meV per formula unit on average), the differences from the RPA are 3% for r²SCAN+rVV10, 4% for r²SCAN, 8% for PBEsol, 4% for LDA and 2% for HSE06.", "The free path is searched twice, the second time harder, and the lower sound one is kept. ", "Our DFT code warns that the Berry phases' mesh is coarse, but 2×2×4 k-points changed 7 polarisations by 0.2% at most.", "Another quasi-random arrangement of the dopants changed 12 uniform barriers by 4% on average, and 19 meV per formula unit at most."], "starting_state": {"r²SCAN+rVV10": {"a_A": 3.196, "c_A": 5.203, "c_over_a": 1.628, "mean_u": 0.3773, "least_and_most_buckling_of_a_column_A": [0.41, 0.7], "volume_per_cation_site_A3": 23.02, "by_element": {"Ga": {"coordination": 3.9, "bond_A": 1.94, "bader_charge_e": 1.66}, "Zn": {"coordination": 3.2, "bond_A": 1.958, "bader_charge_e": 1.04}, "N": {"coordination": 4.0, "bond_A": 1.942, "bader_charge_e": -1.65}}}, "gap_eV": {"r²SCAN+rVV10": 0.81, "HSE06": 1.6}}, "uniform_reversal": {"by the layered hexagonal structure": {"motion": "Each buckled layer flattens, and buckles the other way.", "barrier_meV_per_formula_unit": {"r²SCAN+rVV10": 410.1, "r²SCAN": 418.2, "PBEsol": 393.6, "LDA": 408.8, "HSE06": 416.2}, "polarisation_uC_per_cm2": {"r²SCAN+rVV10": 125.2, "r²SCAN": 124.5, "PBEsol": 124.9, "LDA": 127.6}, "steepest_slope_as_a_field_there_and_back_MV_per_cm": {"r²SCAN+rVV10": [41.7, 39.7], "r²SCAN": [42.1, 40.1], "PBEsol": [40.2, 38.3], "LDA": [42.2, 40.2]}, "reversed_state's_energy_meV_per_formula_unit": {"r²SCAN+rVV10": 18.3, "r²SCAN": 17.9, "PBEsol": 17.0, "LDA": 17.7}, "r²SCAN+rVV10": {"anions'_mean_travel_against_the_cations_A": 1.27, "effective_charge_of_an_anion_over_that_travel_e": -2.95, "images": {"charge_switched_uC_per_cm2": [0.0, 5.3, 14.0, 28.7, 52.6, 86.3, 126.8, 164.0, 196.9, 221.3, 236.2, 245.0, 250.4], "energy_meV_per_formula_unit": [0.0, 18.9, 71.6, 152.0, 256.3, 362.6, 410.5, 369.7, 270.4, 165.4, 86.3, 36.1, 18.3], "largest_force_left_eV_per_A": 0.07}}, "top": {"r²SCAN+rVV10": {"a_A": 3.332, "c_A": 4.644, "c_over_a": 1.394, "mean_u": 0.5003, "least_and_most_buckling_of_a_column_A": [-0.03, 0.12], "volume_per_cation_site_A3": 22.32, "by_element": {"Ga": {"coordination": 3.6, "bond_A": 1.948, "bader_charge_e": 1.69}, "Zn": {"coordination": 3.3, "bond_A": 1.994, "bader_charge_e": 1.08}, "N": {"coordination": 3.7, "bond_A": 1.951, "bader_charge_e": -1.69}}}, "gap_eV": {"r²SCAN+rVV10": 0.56, "HSE06": 1.2}}}}, "lowest_free_path_found": {"search": "PET-MAD relaxed 10 paths, towards 1 reversed state. The one that was kept, by its r²SCAN+rVV10 top, began as the route by the layered hexagonal structure, taken by single columns. It has 19 high summits in PET-MAD, of which r²SCAN+rVV10 refined 1.", "barrier_meV_per_formula_unit": {"r²SCAN+rVV10": 104.6, "r²SCAN": 98.7, "PBEsol": 97.9, "LDA": 105.0, "HSE06": 94.5}, "r²SCAN+rVV10": {"barrier_eV_per_cell": 5.02, "barrier_over_the_lowest_uniform_one": 0.26, "columns_at_the_top": {"under a fifth of the way": 10, "on their way": 2, "over four fifths of the way": 12}}, "top": {"r²SCAN+rVV10": {"a_A": 3.211, "c_A": 5.282, "c_over_a": 1.645, "mean_u": 0.5082, "least_and_most_buckling_of_a_column_A": [-0.72, 0.72], "volume_per_cation_site_A3": 23.58, "by_element": {"Ga": {"coordination": 3.9, "bond_A": 1.937, "bader_charge_e": 1.66}, "Zn": {"coordination": 3.1, "bond_A": 1.956, "bader_charge_e": 1.05}, "N": {"coordination": 3.9, "bond_A": 1.939, "bader_charge_e": -1.65}}}, "gap_eV": {"r²SCAN+rVV10": 0.78, "HSE06": 1.55}}}, "changes": {"from": "GaN, stress-free", "the barrier to uniform reversal by the layered hexagonal structure, in meV per formula unit": {"r²SCAN+rVV10": -80.1, "r²SCAN": -77.2, "PBEsol": -74.5, "LDA": -78.2, "HSE06": -73.5, "methods_agree_on_the_sign": "yes"}, "the barrier on the lowest free path found, in meV per formula unit": {"r²SCAN+rVV10": -21.6, "r²SCAN": -21.3, "PBEsol": -20.6, "LDA": -21.6, "HSE06": -21.9, "methods_agree_on_the_sign": "yes"}, "the polarisation that reverses by the layered hexagonal structure, in μC/cm²": {"r²SCAN+rVV10": -9.0, "r²SCAN": -9.0, "PBEsol": -8.8, "LDA": -9.0, "methods_agree_on_the_sign": "yes"}}, "r²SCAN+rVV10_structure_at_the_top_by_the_layered_hexagonal_structure": {"cell_A": [[9.996, 0.0, 0.0], [0.0, 11.542, 0.0], [0.0, 0.0, 9.288]], "fractional_positions": {"Ga": "0.0015 0.9993 0.9704; 0.1684 0.2488 0.9587; 0.0021 0.1653 0.2182; 0.1669 0.4154 0.2239; 0.9992 0.9999 0.4688; 0.1652 0.2497 0.4804; 0.9912 0.1647 0.7209; 0.1441 0.4072 0.7173; 0.0014 0.5023 0.9720; 0.1687 0.7506 0.9543; 0.0088 0.6697 0.2173; 0.1684 0.9152 0.2251; 0.0012 0.5024 0.4678; 0.1660 0.7502 0.4845; 0.9948 0.6691 0.7221; 0.1642 0.9205 0.7141; 0.3329 0.9989 0.9699; 0.4983 0.2476 0.9724; 0.3279 0.1628 0.2261; 0.4856 0.4041 0.2232; 0.5015 0.2481 0.4659; 0.3308 0.1617 0.7126; 0.3363 0.5025 0.9925; 0.5001 0.7498 0.9703; 0.3305 0.6692 0.2287; 0.4951 0.9177 0.2253; 0.5020 0.7496 0.4689; 0.5007 0.9192 0.7138; 0.6649 0.9976 0.9678; 0.8308 0.2498 0.9839; 0.6641 0.1599 0.2182; 0.6678 0.9981 0.4711; 0.8313 0.2492 0.4553; 0.6663 0.1666 0.7206; 0.8320 0.4148 0.7200; 0.6690 0.5027 0.9511; 0.8355 0.7507 0.9843; 0.8364 0.9209 0.2183; 0.6720 0.5027 0.4849; 0.8365 0.7508 0.4546; 0.6705 0.6753 0.7192; 0.8323 0.9164 0.7208", "Zn": "0.3331 0.9989 0.4691; 0.5202 0.4057 0.7143; 0.3387 0.4999 0.4613; 0.3362 0.6823 0.7113; 0.8504 0.4098 0.2194; 0.6666 0.6848 0.2194", "N": "0.0036 0.0009 0.2187; 0.1659 0.2546 0.2197; 0.9985 0.1678 0.4679; 0.1679 0.4187 0.5046; 0.9959 0.0015 0.7219; 0.1604 0.2418 0.7210; 0.9993 0.1688 0.9727; 0.1761 0.4203 0.9361; 0.0132 0.5035 0.2151; 0.1710 0.7506 0.2196; 0.0004 0.6654 0.4708; 0.1613 0.9150 0.4716; 0.9882 0.5021 0.7265; 0.1571 0.7540 0.7206; 0.0014 0.6672 0.9700; 0.1652 0.9153 0.9692; 0.3304 0.0005 0.2065; 0.4971 0.2407 0.2187; 0.3325 0.1725 0.4708; 0.5156 0.4174 0.4361; 0.3330 0.9983 0.7339; 0.4946 0.2480 0.7208; 0.3323 0.1684 0.9696; 0.5087 0.4191 0.0007; 0.3276 0.5003 0.2136; 0.4891 0.7522 0.2189; 0.3350 0.6669 0.4855; 0.5049 0.9144 0.4691; 0.5115 0.7551 0.7219; 0.3353 0.6619 0.9538; 0.5008 0.9151 0.9716; 0.6657 0.9964 0.2195; 0.8305 0.2404 0.2201; 0.6667 0.1655 0.4741; 0.8333 0.4188 0.4558; 0.6675 0.0018 0.7209; 0.8297 0.2536 0.7206; 0.6654 0.1662 0.9664; 0.8303 0.4191 0.9857; 0.8459 0.7553 0.2199; 0.6697 0.6632 0.4539; 0.8338 0.9165 0.4701; 0.6683 0.5068 0.7210; 0.8327 0.7518 0.7206; 0.6684 0.6633 0.9867; 0.8332 0.9170 0.9705"}}, "run_times": ["one route's r²SCAN+rVV10 relaxations and elastic bands in our DFT code, with starts and steps from PET-MAD (94 atoms): 1,155 s on 8 vCPUs (Intel Xeon).", "a search for paths with PET-MAD, and its r²SCAN+rVV10 saddles in our DFT code, 2 runs (94 atoms): 2,378 to 3,529 s each on 16 vCPUs (AMD EPYC).", "r²SCAN+rVV10 single points in our DFT code, with a search for lower electronic states and Bader charges (94 atoms): 2,791 s on 8 vCPUs (Intel Xeon).", "the phases, bands and saddle relaxed again in r²SCAN, in our DFT code, with steps from PET-MAD (94 atoms): 1,366 s on 8 vCPUs (Intel Xeon).", "r²SCAN single points in our DFT code, with a search for lower electronic states (94 atoms): 1,438 s on 8 vCPUs (Intel Xeon).", "the phases, bands and saddle relaxed again in PBEsol, in our DFT code, with steps from PET-MAD (94 atoms): 818 s on 8 vCPUs (Intel Xeon).", "PBEsol single points in our DFT code, with a search for lower electronic states (94 atoms): 587 s on 8 vCPUs (AMD EPYC 9755).", "the phases, bands and saddle relaxed again in LDA, in our DFT code, with steps from PET-MAD (94 atoms): 464 s on 8 vCPUs (Intel Xeon).", "LDA single points in our DFT code, with a search for lower electronic states (94 atoms): 1,024 s on 8 vCPUs (Intel Xeon).", "HSE06 single points in our DFT code, with a search for lower electronic states (94 atoms): 7,538 s on 16 vCPUs (Intel Xeon 6975P-C).", "r²SCAN+rVV10 single points in our DFT code, with a search for lower electronic states and Berry phases (94 atoms): 392 s on 8 vCPUs (Intel Xeon).", "r²SCAN single points in our DFT code, with a search for lower electronic states and Berry phases (94 atoms): 180 s on 8 vCPUs (AMD EPYC).", "PBEsol single points in our DFT code, with a search for lower electronic states and Berry phases (94 atoms): 319 s on 8 vCPUs (AMD EPYC).", "LDA single points in our DFT code, with a search for lower electronic states and Berry phases (94 atoms): 257 s on 8 vCPUs (Intel Xeon)."]}